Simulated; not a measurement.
{"formula": "NaAg2", "space_group": "Fd-3m", "property": "Bader charges", "method": {"name": "r²SCAN, with Bader's analysis of the density", "program": "our DFT code", "known_error": "In our tests on over 100 crystals, our DFT code's and VASP's mean charges of an element differed by 0.01 e in the median, and by about 0.3 e at most, in perchlorates, where our DFT code's match a calculation with all the electrons."}, "notes": ["A Bader charge is not an oxidation state: in a salt it's usually smaller, and in an alloy it also counts how the atoms share the space.", "Our own script averages the atoms' charges, and gives any maximum of the density on a bond between two like atoms of a non-metal or metalloid to those atoms.", "Electrons between the atoms, as in an electride, count as an atom's unless the density has a maximum there."], "caution": "The crystal's structure or ground state is in some doubt; see the notes after the results.", "structure": {"origin_choice": 2, "cell": {"a": 7.916}, "sites": [["Na", "8a", 0.125, 0.125, 0.125], ["Ag", "16d", 0.5, 0.5, 0.5]], "relaxed_in": "r²SCAN", "starting_structure": "a measured one from the Crystallography Open Database"}, "values": {"mean_charges_e": {"Na": 0.79, "Ag": -0.39}, "mean_basin_volumes_Å3": {"Na": 10.2, "Ag": 25.9}}, "ground_state": {"method": "r²SCAN", "program": "our DFT code", "energy_above_hull_meV_per_atom": 0, "magnetic_order": "none"}, "notes_on_the_results": {"notes": ["The remaining notes are on the crystal's structure and ground state.", "Learned potentials relaxed some other structures of this formula and put them higher, and DFT didn't calculate them, so one may still be lower."]}, "run_times": {"this_property": ["Our DFT code, r²SCAN single point with Bader charges (6 atoms, 9×9×9 k-mesh): 6 s on 4 vCPUs (AMD EPYC)."]}}